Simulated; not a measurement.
{"formula": "YRh4In3", "space_group": "R-3m", "property": "orbital make-up of the electronic states", "method": {"name": "r²SCAN, with Löwdin's projections of the states", "program": "our DFT code", "known_error": "In our tests on 61 crystals, our DFT code and VASP agreed within 0.05 eV on a centre and 1 point on a share nine times in ten, but another choice of orbitals often changes a share by 10 to 60% of itself, and typically moves a centre by 0.1 eV, or by 0.3 for an early metal's d and 0.7 for a metal's p."}, "notes": ["Our DFT code projects the states on free atoms' orbitals, made orthogonal by Löwdin's method, and our own script averages over energy, so counts and shares are approximate.", "A shell's centre is the mean energy of the middle 80% of its filled states, over all its element's atoms, and its marks are the means around their 10% and 90% points. Its count includes its share of the bonds, so a formally empty shell has one too.", "Energies are from the Fermi level, and states are counted down to −12 eV, or −17 for Y 4d, In 5s and In 5p. A shell may have gaps between its marks, so its centre is a mean and needn't be a level. Weight in a distant band can pull a mark far out, and the centre too.", "Densities of states are of both spins, and are converged to about 5%, except beside narrow peaks and in dips. Those at the Fermi level are averaged over about 0.1 eV, so beside a steep edge they take in its tail.", "The rest of the states lies in shells that aren't named, such as most elements' outer s, or in no orbital, as between the atoms. Most metals' empty p shells aren't projected on, so their neighbours' counts and shares take in part of that weight.", "The d shell of Y is wide enough to take in part of the neighbours' states, so its weight in the filled states and at the Fermi level can be too high.", "These states are calculated without spin–orbit coupling, which would split In 5p."], "structure": {"cell": {"a": 4.604, "c": 22.492}, "sites": [["Y", "3a", 0, 0, 0], ["Rh", "6c", 0, 0, 0.1278], ["Rh", "6c", 0, 0, 0.3798], ["In", "3b", 0, 0, 0.5], ["In", "6c", 0, 0, 0.2507]], "relaxed_in": "r²SCAN", "starting_structure": "a calculated one from the Alexandria database"}, "values": {"filled_shells": {"Y 4d": {"electrons_per_atom": 2.1, "centre_eV": -3.21, "lower_mark_eV": -6.2, "upper_mark_eV": -1.2}, "Rh 4d": {"electrons_per_atom": 8.5, "centre_eV": -2.59, "lower_mark_eV": -4.2, "upper_mark_eV": -1.4}, "In 5s": {"electrons_per_atom": 1.0, "centre_eV": -6.81, "lower_mark_eV": -8.7, "upper_mark_eV": -3.4}, "In 5p": {"electrons_per_atom": 2.0, "centre_eV": -3.78, "lower_mark_eV": -7.0, "upper_mark_eV": -1.3}}, "states_at_the_fermi_level_per_eV_per_atom": 0.43, "mean_states_per_eV_per_atom_in_ranges_from_the_fermi_level": {"−1.5 to 0 eV": 0.45, "−0.3 to 0 eV": 0.23, "0 to 0.3 eV": 0.72, "0 to 1.5 eV": 0.48}, "shares_at_the_fermi_level_percent": {"Rh 4d": 61, "In 5p": 22, "Y 4d": 8, "In 5s": 1, "the rest": 7}, "states_at_the_fermi_level_per_eV_per_atom_of_its_element": {"Y 4d": 0.27, "Rh 4d": 0.52, "In 5s": 0.014, "In 5p": 0.25}}, "ground_state": {"method": "r²SCAN", "program": "our DFT code", "energy_above_hull_meV_per_atom": 12, "magnetic_order": "none"}, "notes_on_the_results": {"notes": ["Within 1.5 eV of the Fermi level the density of states, per eV and atom and averaged over about 0.1 eV, is highest (1.41) at the lower end of that range. Within 1.5 eV of the Fermi level it is lowest (0.16) at −0.35 eV.", "The remaining notes are on the crystal's structure and ground state.", "The crystal lies 12 meV per atom above another structure of this formula, one built by analogy with a form of HoRh₄In₃, in space group P4/mmm."]}, "run_times": {"this_property": ["Our DFT code, r²SCAN single point with density of states (8 atoms, 9×9×9 k-mesh, 17×17×17 k-mesh for the density of states): 26 s on 16 vCPUs (AMD EPYC)."]}}